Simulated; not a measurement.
{"formula": "Ba8MgIn2", "space_group": "Immm", "property": "relaxed structure and formation energy", "method": {"name": "r²SCAN", "program": "dft", "known_error": "On alloys and other crystals with few anions or none in our tests, it missed measured formation enthalpies by 0.05 eV per atom and volumes by 1.5% on average. Its competing phases and elements may have used any of our builds. Put on one zero, their energies agreed within 0.13 meV per atom in nine of ten, but about one magnetic run in fifty ended in another state."}, "notes": ["A learned potential took the relaxation's first steps, and DFT finished it. No distortion of lower symmetry was looked for, except any that an order of spins or orbitals brings, so the crystal may be unstable against one.", "The hull is built from a list of measured and predicted phases of these elements, in the same method. Most of those were relaxed by a learned potential and then loosely by DFT, which in a few left the potential's cell as it was.", "The states at the Fermi level are averaged over about 0.1 eV.", "A label such as Ba1 counts that element's sites, in the structure's order.", "The formation energy is relative to bcc Ba, hcp Mg and tetragonal In."], "caution": "Some of these results are doubtful; see the notes after them.", "structure": {"cell": {"a": 5.933, "b": 10.06, "c": 17.333}, "sites": [["Ba", "4g", 0, 0.326, 0], ["Ba", "4i", 0, 0, 0.1436], ["Ba", "8l", 0, 0.2136, 0.3405], ["Mg", "2b", 0, 0.5, 0.5], ["In", "4j", 0.5, 0, 0.3042]], "relaxed_in": "r²SCAN", "before_relaxation": {"source": "a calculated one from the Alexandria database", "space_group": "Immm", "cell": {"a": 6.047, "b": 10.339, "c": 16.714}, "sites": [["Ba", "4g", 0, 0.3299, 0], ["Ba", "4i", 0, 0, 0.1378], ["Ba", "8l", 0, 0.2111, 0.3418], ["Mg", "2b", 0, 0.5, 0.5], ["In", "4j", 0.5, 0, 0.2989]]}}, "values": {"formation_energy_eV_per_atom": -0.218, "energy_above_hull_meV_per_atom": 50, "cohesive_energy_eV_per_atom": 2.29, "band_gap_eV": 0.0, "states_at_fermi_level_per_eV_per_atom": 0.63, "unenhanced_sommerfeld_coefficient_mJ_per_K2_per_mol_of_atoms": 1.47, "density_g_per_cm3": 4.34, "volume_Å3_per_atom": 47.03, "magnetic_order": "ferrimagnetic", "kind_of_order_is_decided_in_this_method": true, "net_moment_μB_per_formula_unit": 2.07, "dimensions_of_bonding": 3, "is_polar": false, "nearest_neighbours_Å": {"Ba–Ba": 3.5, "Ba–In": 3.72, "Ba–Mg": 3.87}, "neighbours": {"Ba1": "7 Ba (1 at 3.50, 4 at 4.07 and 2 at 4.12 Å), 2 In at 3.82 Å and 2 Mg at 4.42 Å", "Ba2": "2 Mg at 3.87 Å, 8 Ba (2 at 4.03, 2 at 4.12 and 4 at 4.14 Å) and 2 In at 4.07 Å [cuboctahedron]", "Ba3": "3 In (2 at 3.72 and 1 at 3.82 Å), 1 Mg at 3.99 Å and 8 Ba at 4.03 to 4.38 Å", "Mg": "12 Ba (4 at 3.87, 4 at 3.99 and 4 at 4.42 Å) [cuboctahedron]", "In": "10 Ba (4 at 3.72, 4 at 3.82 and 2 at 4.07 Å)"}, "lowest_mixture_of_other_formulas": [{"formula": "Ba28In11", "space_group": "Imm2", "share_of_atoms": 0.645, "formation_energy_eV_per_atom": -0.395, "structure_is_by_analogy": true}, {"formula": "Ba", "share_of_atoms": 0.219}, {"formula": "BaMg2", "space_group": "P6_3/mmc", "share_of_atoms": 0.136, "formation_energy_eV_per_atom": -0.097, "structure_is_from": "the Materials Project"}], "energy_above_that_mixture_meV_per_atom": 50}, "notes_on_the_results": {"notes": ["Another structure of this formula, one from Alexandria in space group C2/m, lies 40 meV per atom below the crystal. That structure has a formation energy of −0.258 eV per atom and 48.6 Å³ per atom, and is listed with 11 atoms in its primitive cell. On its own mesh of k-points, that structure's gap is zero in r²SCAN.", "DFT often gives a metal weak moments that the real one lacks, so this one's may not be real."]}, "run_times": {"relaxation_and_ground_state": ["The learned potential PET-MAD, first guess at the structure, which DFT may not use (11 atoms): 9 s on 4 vCPUs (Intel Xeon).", "r²SCAN single point, 5 runs (11 atoms): from 23 s (72 k-points, light settings) to 3.6 min (72 k-points, spin-polarised, light settings) on 4 vCPUs (Intel Xeon), summing to 6.4 min.", "r²SCAN single point, 7 runs (spin-polarised, light settings): from 13 s to 80 s (both of those: 22 atoms, 36 k-points) on 16 vCPUs, summing to 3.5 min.", "r²SCAN relaxation, 4 runs (spin-polarised): from 19 s (11 atoms, 192 k-points, 2 steps) to 1.9 min (11 atoms, 96 k-points, 6 steps) on 16 vCPUs, summing to 4.2 min.", "r²SCAN single point with band energies (11 atoms, 192 k-points, bands at 108 k-points, spin-polarised): 1.9 min on 16 vCPUs (Intel Xeon).", "Together these used 3.0 vCPU-hours."]}}